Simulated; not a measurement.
{"formula": "PdCu6Ge2", "space_group": "Immm", "property": "band gap", "method": {"name": "HSE06, without phonons or spin–orbit coupling", "program": "dft", "known_error": "In our tests HSE06 closed several narrow gaps, of up to 0.3 eV, and an optical one of 0.75 eV. A zero can also be false where the real crystal has a lower symmetry."}, "structure": {"cell": {"a": 4.017, "b": 4.935, "c": 12.012}, "sites": [["Pd", "2a", 0, 0, 0], ["Cu", "4i", 0, 0, 0.215], ["Cu", "8l", 0, 0.2572, 0.3953], ["Ge", "4j", 0.5, 0, 0.3556]], "relaxed_in": "r²SCAN", "starting_structure": "a calculated one from the Alexandria database"}, "values": {"band_gap_eV": 0.0}, "ground_state": {"method": "r²SCAN", "program": "dft", "energy_above_hull_meV_per_atom": 109, "band_gap_eV": 0.0, "magnetic_order": "none"}, "run_times": {"this_property": ["HSE06 single point with band energies (9 atoms, 144 k-points, bands at 9 k-points): 38 s on 16 vCPUs (Intel Xeon)."]}}